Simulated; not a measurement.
{"formula": "SrTe3", "space_group": "P4/mmm", "property": "band gap", "method": {"name": "HSE06, without phonons or spin–orbit coupling, but for the values that name the coupling", "program": "dft", "known_error": "In our tests HSE06 closed several narrow gaps, of up to 0.3 eV, and an optical one of 0.75 eV. A zero can also be false where the real crystal has a lower symmetry."}, "notes": ["The calculation keeps the crystal's symmetry, so it could miss a gap that needs orbitals or charges to order, or atoms to pair."], "caution": "The crystal's structure or ground state is in some doubt; see the notes after the results.", "values": {"band_gap_eV": 0.0, "band_gap_with_spin_orbit_eV": 0.0}, "structure": {"cell": {"a": 4.595, "c": 6.572}, "sites": [["Sr", "1a", 0, 0, 0], ["Te", "1b", 0, 0, 0.5], ["Te", "1c", 0.5, 0.5, 0], ["Te", "1d", 0.5, 0.5, 0.5]], "relaxed_in": "r²SCAN+rVV10", "starting_structure": "a calculated one from the Alexandria database"}, "ground_state": {"method": "r²SCAN+rVV10", "program": "dft", "energy_above_hull_meV_per_atom": 98, "band_gap_eV": 0.0, "band_gap_with_spin_orbit_eV": 0.0, "magnetic_order": "none"}, "notes_on_the_results": {"notes": ["When HSE06 is made self-consistent with spin–orbit coupling, there is still no gap.", "The remaining notes are on the crystal's structure and ground state.", "Another structure of this formula, one built by analogy with a form of BaTe₃, in space group P4/mbm, lies 14 meV per atom below the crystal."]}, "run_times": {"this_property": ["HSE06 single point with band energies (4 atoms, 108 k-points, bands at 6 k-points): 13 s on 16 vCPUs (AMD EPYC).", "r²SCAN+SOC single point with band energies (4 atoms, 245 k-points, with a search for the band edges over many further k-points): 9 s on 16 vCPUs (AMD EPYC).", "HSE06+SOC single point with band energies (4 atoms, 108 k-points, bands at 3 k-points): 60 s on 16 vCPUs (AMD EPYC).", "r²SCAN single point, 2 runs (4 atoms): 5 s (64 k-points) and 18 s (1,400 k-points) on 4 vCPUs (AMD EPYC).", "r²SCAN single point with band energies (4 atoms, 288 k-points, bands at 157 k-points): 13 s on 4 vCPUs (AMD EPYC).", "Together these used 24 vCPU-minutes."]}}